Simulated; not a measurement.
{"formula": "KEuW2O8", "space_group": "C2/c", "property": "effective masses", "method": {"name": "r²SCAN without spin–orbit coupling or phonons, as the bare bands' conductivity masses, averaged over each edge's carriers at 300 K", "program": "The DFT code and BoltzTraP2 26.3.1", "known_error": "We have no test on magnets or on bands as narrow as its electrons' and holes', whose masses depend strongly on the functional, and whose real carriers often hop as small polarons."}, "notes": ["A carrier's mass is the harmonic mean over directions.", "The distance to the next band is the least at one k-point, among the states within 0.1 eV of the edge.", "The masses are averaged over magnetic domains.", "Spin–orbit coupling on its heavy atoms can change the masses markedly.", "The moments are held in their order, which a real crystal may have lost at 300 K. Another order, even of nearly the same energy, can halve or double a heavy mass.", "Values are capped at 50 mₑ. A heavier mass is only rough, and the interpolation's noise can make it far too light.", "The remaining notes are on the crystal's structure and ground state.", "r²SCAN puts Eu's filled 4f levels too high, which narrows the gap of a compound of divalent Eu or closes it, and its volume can be 5% too small. It also binds trivalent Eu too weakly, by about 0.6 eV for each Eu atom beyond its usual error, in our test against measurement.", "Beside the open 4f shell of trivalent Ce, Eu or Yb, the gap in r²SCAN usually opens at the 4f levels, and was 4 to 8 times too narrow in our tests on five oxides.", "r²SCAN can choose the wrong magnetic order, or give one to a crystal that really has none."], "caution": "Some of these results are doubtful; see the notes after them.", "values": {"electron_mass_mₑ": 44, "electron_masses_by_direction_mₑ": {"normal to the bc plane": 20, "along b": "over 50", "along c": "over 50"}, "electron_density_of_states_mass_mₑ": 16, "effective_density_of_conduction_states_at_300_K_per_cm3": 1.6e+21, "distance_to_the_next_conduction_band_of_its_spin_eV": 0.02, "hole_mass_mₑ": 9.1, "hole_masses_by_direction_mₑ": {"at 2° from the normal to the bc plane": 6.2, "along b": 11, "at 2° from c": 13}, "hole_density_of_states_mass_mₑ": 6.9, "effective_density_of_valence_states_at_300_K_per_cm3": 4.5e+20, "distance_to_the_next_valence_band_of_its_spin_eV": 0.0}, "structure": {"cell": {"a": 10.771, "b": 10.515, "c": 7.597, "beta": 130.9}, "sites": [["K", "4e", 0, 0.202, 0.25], ["Eu", "4e", 0, 0.7727, 0.25], ["W", "8f", 0.1952, 0.5007, 0.7352], ["O", "8f", 0.0235, 0.3933, 0.9725], ["O", "8f", 0.1289, 0.0805, 0.6877], ["O", "8f", 0.19, 0.4271, 0.4425], ["O", "8f", 0.2266, 0.1559, 0.131]], "relaxed_in": "r²SCAN", "starting_structure": "a calculated one from the Materials Project"}, "ground_state": {"method": "r²SCAN", "program": "dft", "energy_above_hull_meV_per_atom": 0, "magnetic_order": "antiferromagnetic"}, "notes_on_the_results": {"notes": ["Electrons: 20.1 mₑ normal to the bc plane, 83 along b and 170 along c, with a harmonic mean of 44.4. Their density-of-states mass, with all bands and valleys, is 16.2 mₑ. At the edge's own wavevector, the next band of its spin lies 0.10 eV higher. Among the states within 0.1 eV of the edge, that vertical distance falls to about 0.02 eV.", "The gap of these bands, 0.65 eV, is well under HSE06's, 3.48, so their edges may be other states than the real ones, or have other shapes.", "The magnetic cell is twice as large as the crystal's primitive cell. That folds the bands, so the next band can be the same one, brought from another wavevector.", "The remaining notes are on the crystal's structure and ground state.", "Its Eu has a moment of about 6 μB, which marks it as trivalent, or nearly so. The real trivalent ion has no moment in its ground state, since its orbital moment, which is left out here, cancels its spin. r²SCAN also puts its one empty majority-spin 4f level at or just above the Fermi level, which closes any real gap or makes it far too narrow.", "In its magnetic order, a distortion strains the crystal by up to 0.7% and shifts atoms by up to 0.06 Å, which is averaged out in the structure that is given."]}, "run_times": {"this_property": ["r²SCAN single point with band energies, 8 runs (48 atoms, 64 k-points, spin-polarised): from 83 s (bands at 1 k-point) to 4.4 min (bands at 129 k-points) on 16 vCPUs (AMD EPYC), summing to 25 min.", "BoltzTraP2, band interpolation and Boltzmann transport (48 atoms, 28 bands, 264 irreducible k-points): 5 s on 4 vCPUs (Intel Xeon).", "Together these used 6.6 vCPU-hours."]}}